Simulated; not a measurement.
{"material": "amorphous SiO₂/largely crystalline HfO₂ with an oxide layer of 75% Ta and 25% Ca", "family": "dipole layers between amorphous silica and largely crystalline hafnia", "design": {"dopant": "Ca", "codopant": "Ta", "share": 75}, "added_cations_1e14_per_cm2": {"Ca": 1.81, "Ta": 5.44}, "method": "Learned potentials made this structure. NEP89 quenched the two films, and PET-MAD relaxed them, and then, with every mass set to 25 u, melted the middle of the stack at 5000 K, held it at 3200 K for 4.5 ps, cooled it to 1400 K in 9 ps and then to 100 K, and relaxed it. r²SCAN at 500 eV (PAW, Γ point, dipole correction) then relaxed it for up to 12 steps, towards 0.12 eV/Å. Atoms tagged 0 stayed where the potentials put them, and those tagged 2 moved as one body. The undoped stacks' and crystalline oxides' values were calculated beforehand in the DFT code, with the same PAW files. A threshold shift is the vacuum step of a blank, which is the same stack with a layer of HfO₂, less this stack's.", "check_against_measurements": "This method missed its check: for six elements, differences between mean shifts were 0.32 V off, where 0.25 was allowed and predicting no change gives 0.44. That supports a large change's direction, and not its size. The other quantities are unchecked. No measured shift was compared for Ca.", "limits": "There is no silicon channel, gate metal or fixed charge, and the layer was put at the interface by hand. The potentials have no explicit long-range electrostatics. PET-MAD's energies favour large dipoles more than r²SCAN's do, so it probably exaggerates differences between layers. The slab's free faces can set its gap. The melt's height is fixed by an assumed volume for each oxide, which the added thickness mostly repeats.", "note": "This is one small glass. Its step scatters from glass to glass by 0.6 to 1.2 V, depending on the layer, so only the mean of many is a prediction. A state's shares are as the DFT code divides it among the atoms, and another division would give other shares.", "zero_of_the_shifts": "The blank only adds HfO₂ to HfO₂, which should shift nothing, yet its vacuum step lies 0.26 ± 0.05 V from that of the stack with no layer, for an unknown cause. So the zero of these shifts is unsure by about that much, and those from the blank were mostly more negative than the measured ones.", "threshold_shift_of_all_cells_V": {"mean": -0.268, "standard_error": 0.07, "cells": 128, "mean_from_the_stack_with_no_layer": -0.003}, "r2SCAN": {"vacuum_step_hafnia_less_silica_eV": -1.755, "slab_gap_eV": 3.134, "highest_filled_state_shares": {"O": 0.93, "Si": 0.04, "Hf": 0.0, "Ta": 0.0, "Ca": 0.02}, "lowest_empty_state_shares": {"O": 0.36, "Si": 0.01, "Hf": 0.08, "Ta": 0.55, "Ca": 0.0}, "threshold_shift_V": 0.137, "largest_force_left_eV_per_angstrom": 0.118, "dopants": {"Ca": {"effective_coordination_number": 3.48, "oxygen_bond_angstrom": 2.251, "share_of_its_oxygens_on_Si": 0.67, "share_of_its_oxygens_on_Hf": 0.5}, "Ta": {"effective_coordination_number": 5.05, "oxygen_bond_angstrom": 1.944, "share_of_its_oxygens_on_Si": 0.19, "share_of_its_oxygens_on_Hf": 0.81}}, "Si_O_Si_bridges": 41, "oxygens_on_one_Si": 15, "O_O_bonds": 0}, "structure_from_the_learned_potentials": {"cell_angstrom": [10.5, 10.5, 30.0], "elements": "O O O O O O Si Si O Si Si O Si Si O O O Si O O O O O Si O Si O O O O O O Si O O Si Si Si O Si O O O O Si O O O Si O O Si Si Si O Si O O O Si O Si O O O Si O O O Si O O O Hf O Hf O O Hf O O O O O Hf Hf O O O O O O Hf O Hf O O O O Hf O O O O O O Hf Hf Hf Hf O O Hf O O O Hf Hf O O O Hf O O O Hf Hf Hf O Hf O O O Hf Hf O O Hf O O O O O Hf O O Ta O O O O O Ta O O Ta O O O Ca O Ta O Ta O O Ca O Ta", "tags": "0100101101011100000011111000011001011101100101010000111000100011111111112112211222121222121121121111222111121211222221222121222221211211121121111111111111111111111111111", "positions_angstrom": [[6.141, 8.973, 7.603], [2.174, 3.058, 16.115], [9.391, 1.949, 9.362], [10.166, 5.298, 6.556], [0.935, 7.709, 10.125], [6.963, 2.756, 8.715], [8.336, 3.183, 9.431], [10.076, 1.046, 12.633], [1.742, 6.793, 5.784], [4.114, 8.781, 10.818], [8.683, 5.002, 7.163], [9.075, 0.453, 11.474], [8.149, 3.449, 12.479], [4.616, 9.878, 13.413], [5.403, 3.307, 6.757], [3.148, 7.397, 7.961], [1.824, 9.548, 8.286], [3.17, 6.574, 6.557], [3.683, 3.306, 8.735], [4.172, 9.455, 9.352], [7.29, 7.215, 13.194], [6.913, 3.211, 13.421], [6.724, 5.996, 10.906], [3.445, 3.34, 10.368], [4.366, 7.148, 10.615], [0.199, 6.823, 6.307], [8.494, 9.266, 6.879], [4.538, 7.1, 5.828], [6.724, 8.22, 5.307], [3.391, 1.789, 10.884], [3.071, 5.257, 13.213], [7.877, 6.436, 6.941], [0.592, 8.653, 8.873], [2.069, 3.996, 11.005], [10.077, 9.801, 9.356], [9.049, 0.412, 9.849], [0.178, 7.462, 11.544], [7.628, 6.948, 14.789], [7.638, 0.006, 9.117], [7.909, 6.398, 11.946], [5.767, 10.304, 14.43], [3.407, 5.007, 6.808], [8.854, 4.558, 8.736], [0.735, 6.012, 12.079], [5.357, 8.448, 6.246], [9.087, 7.176, 11.189], [4.016, 9.436, 6.588], [1.106, 1.114, 12.044], [8.147, 7.855, 6.097], [7.968, 3.675, 6.477], [6.979, 1.038, 6.77], [7.304, 10.127, 7.59], [2.64, 0.649, 11.816], [5.241, 5.767, 10.262], [7.944, 8.184, 15.879], [4.506, 4.257, 7.724], [0.11, 7.644, 7.709], [5.345, 5.358, 8.637], [3.417, 6.037, 16.062], [3.329, 9.028, 8.036], [9.567, 7.525, 5.329], [6.842, 2.643, 7.105], [7.846, 3.326, 10.934], [9.456, 2.584, 12.936], [5.152, 9.295, 11.977], [9.247, 4.587, 18.023], [4.585, 4.404, 10.898], [3.526, 0.574, 13.199], [8.659, 5.028, 12.64], [1.753, 4.822, 12.364], [10.034, 0.401, 14.089], [2.74, 9.588, 11.303], [10.327, 3.542, 24.691], [4.564, 6.868, 20.632], [10.279, 7.182, 20.822], [10.325, 10.233, 23.165], [5.075, 9.115, 22.878], [7.326, 4.917, 20.973], [3.094, 2.695, 17.917], [5.074, 6.393, 22.679], [5.076, 3.863, 22.869], [6.823, 3.544, 24.688], [9.42, 4.016, 16.484], [8.575, 9.118, 22.873], [3.459, 9.792, 18.101], [6.825, 4.982, 23.159], [10.328, 6.349, 24.631], [10.323, 1.1, 24.642], [10.076, 1.757, 20.516], [1.574, 9.113, 22.874], [10.152, 4.444, 21.033], [5.185, 5.706, 19.172], [1.574, 7.641, 24.262], [3.418, 0.602, 20.988], [6.314, 4.177, 19.188], [8.576, 3.868, 22.876], [8.647, 3.336, 18.956], [4.612, 8.43, 19.24], [7.25, 1.878, 15.79], [6.439, 3.704, 15.343], [5.083, 1.142, 22.681], [8.575, 6.395, 22.676], [3.322, 8.789, 24.693], [4.673, 2.832, 19.461], [1.987, 6.834, 19.486], [0.198, 5.126, 18.474], [9.89, 5.05, 14.686], [1.575, 2.394, 24.267], [8.387, 6.656, 20.452], [5.074, 7.642, 24.265], [3.323, 5.179, 21.1], [1.945, 2.826, 19.8], [10.327, 4.98, 23.159], [3.326, 6.346, 24.634], [1.58, 6.39, 22.676], [10.323, 8.79, 24.69], [3.325, 10.227, 23.164], [1.673, 6.466, 17.462], [6.824, 6.35, 24.634], [6.825, 8.791, 24.691], [8.576, 1.148, 22.682], [1.464, 0.859, 20.278], [1.577, 3.861, 22.872], [1.06, 4.027, 13.68], [3.326, 3.54, 24.69], [3.326, 4.979, 23.16], [8.574, 7.645, 24.261], [5.077, 2.396, 24.264], [3.328, 1.098, 24.634], [6.495, 9.202, 19.437], [1.571, 1.141, 22.684], [5.014, 9.077, 16.771], [6.24, 3.842, 17.303], [6.825, 10.233, 23.166], [6.019, 0.415, 16.314], [1.912, 9.398, 19.426], [2.162, 0.939, 18.285], [8.576, 2.395, 24.268], [5.185, 0.317, 19.021], [0.243, 9.876, 21.091], [6.83, 1.1, 24.642], [2.648, 8.284, 16.917], [8.151, 5.697, 18.55], [1.628, 4.762, 20.06], [1.07, 5.608, 15.656], [9.421, 6.9, 14.517], [8.972, 8.758, 17.363], [4.279, 1.181, 16.894], [9.956, 10.186, 16.818], [3.774, 8.609, 14.139], [7.321, 10.063, 17.693], [4.494, 3.806, 15.013], [8.808, 2.975, 20.874], [10.421, 7.56, 17.262], [3.182, 8.102, 21.457], [1.382, 8.203, 20.846], [6.586, 7.58, 20.742], [2.63, 4.695, 18.225], [7.729, 5.306, 15.127], [9.523, 1.633, 15.88], [0.403, 8.59, 12.601], [4.314, 7.709, 15.684], [8.417, 8.378, 19.196], [2.741, 4.484, 15.0], [5.922, 6.964, 15.238], [6.888, 2.458, 20.668], [0.213, 8.848, 14.669], [6.59, 10.406, 21.024], [5.202, 1.342, 20.602]]}, "structure_after_r2SCAN": {"cell_angstrom": [10.5, 10.5, 30.0], "elements": "O O O O O O Si Si O Si Si O Si Si O O O Si O O O O O Si O Si O O O O O O Si O O Si Si Si O Si O O O O Si O O O Si O O Si Si Si O Si O O O Si O Si O O O Si O O O Si O O O Hf O Hf O O Hf O O O O O Hf Hf O O O O O O Hf O Hf O O O O Hf O O O O O O Hf Hf Hf Hf O O Hf O O O Hf Hf O O O Hf O O O Hf Hf Hf O Hf O O O Hf Hf O O Hf O O O O O Hf O O Ta O O O O O Ta O O Ta O O O Ca O Ta O Ta O O Ca O Ta", "tags": "0100101101011100000011111000011001011101100101010000111000100011111111112112211222121222121121121111222111121211222221222121222221211211121121111111111111111111111111111", "positions_angstrom": [[6.141, 8.973, 7.603], [2.129, 3.01, 16.078], [9.391, 1.949, 9.362], [10.166, 5.298, 6.556], [0.932, 7.702, 10.12], [6.963, 2.756, 8.715], [8.337, 3.181, 9.428], [10.052, 1.025, 12.634], [1.742, 6.793, 5.784], [4.09, 8.775, 10.812], [8.683, 5.002, 7.163], [9.054, 0.443, 11.472], [8.123, 3.434, 12.474], [4.573, 9.87, 13.407], [5.403, 3.307, 6.757], [3.148, 7.397, 7.961], [1.824, 9.548, 8.286], [3.17, 6.574, 6.557], [3.683, 3.306, 8.735], [4.172, 9.455, 9.352], [7.278, 7.2, 13.176], [6.881, 3.218, 13.412], [6.707, 5.982, 10.899], [3.432, 3.331, 10.362], [4.346, 7.142, 10.61], [0.199, 6.823, 6.307], [8.494, 9.266, 6.879], [4.538, 7.1, 5.828], [6.724, 8.22, 5.307], [3.37, 1.782, 10.88], [3.044, 5.222, 13.204], [7.877, 6.436, 6.941], [0.592, 8.653, 8.873], [2.048, 3.981, 10.988], [10.077, 9.801, 9.356], [9.046, 0.411, 9.848], [0.165, 7.445, 11.532], [7.616, 6.932, 14.768], [7.638, 0.006, 9.117], [7.897, 6.381, 11.93], [5.72, 10.308, 14.424], [3.407, 5.007, 6.808], [8.854, 4.558, 8.736], [0.718, 5.995, 12.066], [5.357, 8.448, 6.246], [9.077, 7.155, 11.17], [4.016, 9.436, 6.588], [1.076, 1.115, 12.032], [8.147, 7.855, 6.097], [7.968, 3.675, 6.477], [6.979, 1.038, 6.77], [7.304, 10.127, 7.59], [2.608, 0.643, 11.8], [5.222, 5.762, 10.26], [7.948, 8.179, 15.838], [4.506, 4.257, 7.724], [0.11, 7.644, 7.709], [5.345, 5.358, 8.637], [3.388, 6.011, 16.043], [3.329, 9.028, 8.036], [9.567, 7.525, 5.329], [6.842, 2.643, 7.105], [7.839, 3.31, 10.928], [9.414, 2.556, 12.959], [5.118, 9.29, 11.976], [9.217, 4.559, 18.003], [4.566, 4.401, 10.897], [3.481, 0.563, 13.19], [8.641, 5.01, 12.627], [1.725, 4.797, 12.351], [10.025, 0.367, 14.084], [2.708, 9.584, 11.278], [10.305, 3.477, 24.67], [4.549, 6.825, 20.612], [10.259, 7.134, 20.82], [10.303, 10.167, 23.145], [5.053, 9.049, 22.858], [7.32, 4.854, 20.947], [3.06, 2.643, 17.88], [5.052, 6.327, 22.658], [5.054, 3.797, 22.848], [6.801, 3.478, 24.668], [9.396, 3.984, 16.468], [8.553, 9.052, 22.852], [3.437, 9.739, 18.089], [6.803, 4.916, 23.139], [10.306, 6.283, 24.61], [10.301, 1.034, 24.622], [10.044, 1.707, 20.483], [1.552, 9.047, 22.853], [10.144, 4.386, 21.021], [5.162, 5.645, 19.166], [1.552, 7.575, 24.242], [3.395, 0.539, 20.956], [6.275, 4.116, 19.181], [8.554, 3.802, 22.856], [8.627, 3.304, 18.934], [4.594, 8.383, 19.234], [7.221, 1.858, 15.784], [6.417, 3.69, 15.339], [5.061, 1.076, 22.661], [8.553, 6.33, 22.656], [3.3, 8.723, 24.672], [4.64, 2.766, 19.438], [1.963, 6.79, 19.463], [0.167, 5.094, 18.463], [9.869, 5.021, 14.671], [1.553, 2.328, 24.247], [8.374, 6.606, 20.428], [5.052, 7.576, 24.245], [3.296, 5.127, 21.081], [1.925, 2.774, 19.78], [10.305, 4.914, 23.139], [3.304, 6.28, 24.614], [1.558, 6.324, 22.656], [10.301, 8.724, 24.669], [3.303, 10.161, 23.144], [1.645, 6.429, 17.442], [6.802, 6.284, 24.613], [6.803, 8.725, 24.671], [8.554, 1.082, 22.661], [1.438, 0.817, 20.248], [1.555, 3.795, 22.852], [1.023, 3.996, 13.653], [3.304, 3.475, 24.669], [3.304, 4.913, 23.139], [8.552, 7.58, 24.241], [5.055, 2.33, 24.243], [3.306, 1.033, 24.613], [6.485, 9.148, 19.423], [1.549, 1.075, 22.664], [4.974, 9.06, 16.753], [6.229, 3.817, 17.294], [6.803, 10.167, 23.146], [5.996, 0.395, 16.31], [1.907, 9.351, 19.419], [2.137, 0.887, 18.254], [8.554, 2.329, 24.248], [5.185, 0.264, 18.985], [0.229, 9.826, 21.074], [6.808, 1.035, 24.621], [2.622, 8.248, 16.896], [8.13, 5.673, 18.523], [1.612, 4.709, 20.035], [1.042, 5.581, 15.634], [9.408, 6.864, 14.487], [8.95, 8.736, 17.348], [4.272, 1.185, 16.88], [9.931, 10.173, 16.829], [3.736, 8.596, 14.126], [7.294, 10.006, 17.677], [4.471, 3.79, 15.021], [8.779, 2.933, 20.845], [10.396, 7.53, 17.226], [3.161, 8.036, 21.458], [1.368, 8.153, 20.83], [6.571, 7.523, 20.728], [2.596, 4.648, 18.196], [7.709, 5.297, 15.131], [9.507, 1.612, 15.861], [0.389, 8.569, 12.594], [4.285, 7.684, 15.659], [8.408, 8.328, 19.183], [2.712, 4.453, 14.988], [5.91, 6.966, 15.224], [6.863, 2.398, 20.646], [0.218, 8.81, 14.666], [6.562, 10.348, 21.008], [5.178, 1.276, 20.574]]}, "run_times": ["melt and quench of 2 cells with the learned potential PET-MAD, 64 runs (169 atoms): 2,121 to 4,996 s each on 4 vCPUs (AMD EPYC, Intel Xeon).", "r²SCAN relaxation, 128 runs (169 atoms): 104 to 1,045 s each on 16 vCPUs (AMD EPYC, Intel Xeon).", "HSE06 single point, 4 runs (169 atoms): 406 to 755 s each on 16 vCPUs (AMD EPYC)."]}